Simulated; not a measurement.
{"formula": "HfZrCSb", "space_group": "P-3m1", "property": "Bader charges", "method": {"name": "r²SCAN, with Bader's analysis of the density", "program": "our DFT code", "known_error": "In our tests on over 100 crystals, our DFT code's and VASP's mean charges of an element differed by 0.01 e in the median, and by about 0.3 e at most, in perchlorates, where our DFT code's match a calculation with all the electrons."}, "notes": ["Sites are numbered by element in the order of the structure's list, and are given only where an element's atoms differ by 0.05 e or more.", "A Bader charge is not an oxidation state: in a salt it's usually smaller, and in an alloy it also counts how the atoms share the space.", "Our own script averages the atoms' charges, and gives any maximum of the density on a bond between two like atoms of a non-metal or metalloid to those atoms.", "Electrons between the atoms, as in an electride, count as an atom's unless the density has a maximum there.", "The values leave out spin–orbit coupling."], "structure": {"cell": {"a": 3.438, "c": 13.818}, "sites": [["Hf", "2d", "1/3", "2/3", 0.0862], ["Zr", "2d", "1/3", "2/3", 0.4115], ["C", "1a", 0, 0, 0], ["C", "1b", 0, 0, 0.5], ["Sb", "2d", "1/3", "2/3", 0.7528]], "relaxed_in": "r²SCAN", "starting_structure": "a calculated one from the Open Quantum Materials Database"}, "values": {"mean_charges_e": {"Hf": 1.7, "Zr": 1.64, "C": -2.24, "Sb": -1.1}, "charges_of_unlike_sites_e": {"C1": -2.28, "C2": -2.21}, "mean_basin_volumes_Å3": {"Hf": 13.5, "Zr": 13.8, "C": 15.2, "Sb": 28.3}}, "ground_state": {"method": "r²SCAN", "program": "our DFT code", "energy_above_hull_meV_per_atom": 83, "magnetic_order": "none"}, "run_times": {"this_property": ["Our DFT code, r²SCAN single point with Bader charges (8 atoms, 784 k-points): 35 s on 4 vCPUs (Intel Xeon)."]}}